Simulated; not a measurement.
{"formula": "Rb2CN2", "space_group": "C2/m", "property": "spin–orbit splittings at the band edges", "method": {"name": "r²SCAN with spin–orbit coupling", "program": "dft", "known_error": "In our tests on 11 semiconductors with no atom heavier than tellurium, r²SCAN's split-off energies were typically 5% under the measured ones (in Carrier and Wei, arXiv:cond-mat/0403409), while its gaps are usually too narrow, and its spin splittings have had only one test against measurement (Sakano et al., arXiv:1205.3005)."}, "notes": ["The bands, and so the gap, were made self-consistent with spin–orbit coupling, with no atom moved.", "The crystal has an inversion, which with time reversal keeps every level twofold, so no band's spins are split.", "The remaining notes are on the crystal's structure and ground state.", "The gap in r²SCAN is typically 20 to 30% too narrow, by our tests."], "caution": "The crystal's structure or ground state is in some doubt; see the notes after the results.", "structure": {"cell": {"a": 6.083, "b": 5.989, "c": 5.979, "beta": 108.53}, "sites": [["Rb", "4i", 0.3234, 0, 0.7126], ["C", "2a", 0, 0, 0], ["N", "4i", 0.1545, 0, 0.1935]], "relaxed_in": "r²SCAN", "starting_structure": "a calculated one from the Materials Project"}, "values": {"r²SCAN_gap_without_the_coupling_eV": 3.46, "r²SCAN_gap_with_the_coupling_eV": 3.46, "valence_top_at": "Γ", "conduction_bottom_at": "Γ", "valence_spin_splitting_meV": 0, "valence_spin_splitting_coefficient_α_eV_Å": 0, "conduction_spin_splitting_meV": 0, "conduction_spin_splitting_coefficient_α_eV_Å": 0}, "ground_state": {"method": "r²SCAN", "program": "dft", "energy_above_hull_meV_per_atom": 0, "magnetic_order": "none"}, "notes_on_the_results": {"notes": ["Without the coupling, neither edge is a threefold level that lies clear of the other bands, so no split-off energy is given.", "The remaining notes are on the crystal's structure and ground state.", "Only estimates put some other structures of this formula higher, so one may still be lower. They rest partly on a stored DFT result in the DFT code's r²SCAN, and partly on a structure that a learned potential relaxed, and DFT didn't."]}, "run_times": {"this_property": ["r²SCAN+SOC single point with band energies (5 atoms, 96 k-points, with a search for the band edges over many further k-points): 7 s on 16 vCPUs (AMD EPYC)."]}}